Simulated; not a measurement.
{"film": "amorphous In–Ga–Zn oxide (In:Ga:Zn = 2:1:1)", "defect": "an oxygen vacancy", "method": "Plane-wave PAW DFT in VASP 6.6.1, with the potentials In_d, Ga_d_GW, Zn, O and H, at 450 eV, in a periodic amorphous cell of about 72 metal atoms, made self-consistent at the one k-point (¼, ¼, ¼). Each run begins with a rough one in PBEsol, which in a charged cell gives a BRMIX warning, as it starts from neutral atoms. Every run is a single point at a structure that r²SCAN relaxed in our DFT code, in a cell that a learned potential had quenched. A defect's structure is a minimum from a search about one site. It needn't be the lowest there, nor its charge the stable one. The cell has one defect for about 100 O, and a uniform background cancels any charge. Its O are matched to the perfect film's by the least movement, which also names any vacant site, and a distance from the defect is from the nearest of that site and its H. r²SCAN and LAK are meta-GGAs, and HSE06 is a screened hybrid. A shift is a core electron's binding energy, as XPS sees it, less its element's mean in the perfect cell. An initial-state shift has no hole, and is that of the depth of r²SCAN's 1s level, for the metals too. A shift with the hole comes from the cost in total energy of taking an electron from one atom's O 1s, In 3d, Ga 2p or Zn 2p shell and out of the cell, while the valence electrons relax, without spin, and the atoms and the other core electrons are held. That cost less the 1s level's depth is set against its mean over eight O, or two atoms of that metal, drawn at random from the perfect cell, and the difference is added to the initial-state shift. A defect's cell is aligned with the perfect one on the levels of the half of the atoms that lie furthest from the defect. The atoms described are any hydroxyl's O, the nearest metal to any H on metal and, where electrons are trapped, the nearby metal or pair of metals whose spheres gain most s electrons in r²SCAN. Beside an H, those must also match the metals that hold the electrons in our DFT code. If that leaves no O or no metal, the most changed one is added, which is that within 4 Å whose 1s level the defect moves most, up or down. In, Ga and Zn count as bonded to O within 2.65, 2.35 and 2.5 Å, and to H within 2.45, 2.2 and 2.25, and H to O within 1.3.", "film's_making": "The film is modelled by 8 cubic, periodic and stoichiometric cells of 171 atoms, with no surface and no hydrogen of their own. A learned potential cooled each from a melt, at 10 K/ps from 1,900 to 700 K, at no pressure. r²SCAN relaxed the cells to zero pressure, though a cube keeps a shear stress of about 1 GPa, and aged them: it put a vacancy (neutral, and +2) or a proton at each O, or a hydride beside each metal atom, relaxed, undid that and relaxed again, and kept any form that was over 0.04 eV lower with no O–O or metal–metal bond. A wider search can still find lower ones. A sputtered or ALD film isn't made so, and its structure may differ.", "known_errors": "An initial-state shift can have the wrong sign beside a defect: in our first 450 or so defects, r²SCAN's hole added 0.4 to 1.0 eV at a hydroxyl, and took 0.3 to 1.0 eV from a metal with trapped electrons, 0.2 ± 0.1 from a hydride's metal and 0.1 ± 0.2 from an O beside a vacancy. Beside a charged defect that was alone, with no free carriers, the shifts would be roughly 0.2 eV higher for each positive charge and lower for each negative one, which can be 100% of them, and that isn't added. The few drawn atoms leave the zero of the shifts with a hole unsure by about 0.04 eV, or 8% of a shift of 0.5 eV. In five defects' cells, a cutoff of 600 eV or four k-points moved r²SCAN's shifts by at most 0.01 eV, or 2% of their mean size. Between gases, such shifts were within about 5% of those of PySCF with all electrons, though each metal had only two or three gases. No larger cell was tried, and no second code has repeated a film.", "lab_check": "Against hydroxyls' measured O 1s shifts in eight crystalline hydroxides and oxyhydroxides, r²SCAN's were 14% (0.16 eV) off on average, mostly too small, which passes our bar of 25%. LAK's and HSE06's were 12% off. In amorphous InGaZnO₄, ZnGa₂O₄ and ZnAl₂O₄, seven separations of O 1s from a metal's line, less the same in that metal's own oxide, were 92% (0.23 eV) off in r²SCAN, which misses that bar, though the sources themselves scatter by 0.1 to 0.3 eV. The shifts of metal–metal bonds in GaSe and InSe had the right sign and were 33% too small, but are too few for a test. No shift at a vacancy or a hydride was checked.", "series": "XPS shifts: oxygen vacancies in amorphous In–Ga–Zn oxide (In:Ga:Zn = 2:1:1)", "cell": {"name": "cell 2, site 84", "atoms_with_no_defect": "In36 Ga18 Zn18 O99", "side_Å": 13.01, "film's_density_g/cm³": 6.1}, "charge": "+2", "metals_about_the_vacant_site_in_the_perfect_film": "In2GaZn", "atoms_within_4_Å_of_the_defect_or_described_below,_by_their_numbers_in_this_cell,_xyz_in_Å": "the vacant site: 0.00 0.00 0.00; O 83: -1.18 1.22 -1.10; Zn 65: 2.02 -0.83 0.43; Ga 37: -0.49 0.03 -2.31; In 21: -1.06 -2.19 0.06; O 107: -0.11 -1.71 -1.73; O 152: 0.67 -1.96 1.29; In 2: -0.67 2.41 0.70; O 94: 2.57 0.72 -0.70; O 161: -2.43 1.53 1.40; O 100: 1.02 0.76 -3.02; O 157: 2.59 0.36 2.01; O 114: -2.97 -1.49 -0.60; O 72: -1.96 -2.05 1.97; O 149: 0.94 3.32 -0.58; Zn 68: 1.90 2.25 -1.90; Zn 55: -0.35 -1.76 3.07; O 79: 2.71 -2.02 -1.23; In 7: -3.38 -0.45 1.36; O 140: 0.68 2.95 2.21; In 0: 1.26 1.27 3.34; Ga 44: -2.20 2.68 -1.84; O 147: -1.86 -0.63 -3.43; O 96: -0.11 -0.07 3.95; Zn 60: -3.43 -0.20 -2.04", "about_this_form": ["The perfect film here is a lower form of the cell, to which the search for this defect led, though the drawn atoms are the first form's."], "atoms": [{"line": "O 1s of atom 147", "is": "the most changed O within 4 Å", "neighbours_(and_how_many_O_each_metal_has)": "Ga at 1.89 Å (4 O), In at 2.11 Å (6 O), Zn at 2.14 Å (4 O), In at 2.25 Å (6 O)", "from_the_defect_Å": 3.95, "in_the_perfect_film": "Ga at 2.06 Å (5 O), Zn at 2.09 Å (5 O), In at 2.11 Å (6 O), In at 2.23 Å (6 O)", "moved_from_there_Å": 0.09, "initial-state_shift_in_r²SCAN_eV": 0.49, "of_which_the_change_from_the_perfect_film_eV": 0.7, "shift_with_the_hole_eV": {"r²SCAN": 0.4, "LAK": 0.4, "HSE06": 0.44}}, {"line": "Zn 2p of atom 65", "is": "the most changed metal within 4 Å", "neighbours": "O at 1.96, 2.00, 2.07, 2.14 and 2.15 Å; nearest metal In at 2.96 Å", "from_the_defect_Å": 2.23, "in_the_perfect_film": "O at 1.98, 2.03, 2.11, 2.12 and 2.18 Å; nearest metal In at 3.06 Å", "moved_from_there_Å": 0.24, "initial-state_shift_in_r²SCAN_eV": 0.3, "of_which_the_change_from_the_perfect_film_eV": 0.58, "shift_with_the_hole_eV": {"r²SCAN": 0.24, "LAK": 0.23, "HSE06": 0.26}}], "other_atoms_within_4_Å": {"columns": "the atom (and its neighbours), its distance from the defect in Å, its initial-state shift in r²SCAN, and the change in that from the perfect film, in eV", "rows": ["O 83 (InGa2, was InGa2Zn) 2.02 0.48 0.69", "Ga 37 (4 O, was 5 O) 2.36 0.42 0.38", "In 21 (5 O, was 6 O) 2.43 0.09 0.37", "O 107 (In3Ga) 2.43 0.78 0.40", "O 152 (In2Zn2) 2.44 0.45 0.59", "In 2 (5 O, was 6 O) 2.60 0.17 0.37", "O 94 (In2Zn2) 2.76 0.22 0.49", "O 161 (In2Ga) 3.19 -0.38 0.25", "O 100 (In2GaZn) 3.28 0.43 0.20", "O 157 (In3Zn) 3.30 0.22 -0.03", "O 114 (In2GaZn) 3.38 0.21 0.34", "O 72 (In3Zn) 3.45 0.13 0.21", "O 149 (In3Zn) 3.50 0.05 0.10", "Zn 68 (4 O) 3.50 0.09 0.27", "Zn 55 (4 O) 3.56 0.35 0.20", "O 79 (In2GaZn) 3.60 0.00 0.00", "In 7 (6 O) 3.68 -0.11 0.18", "O 140 (In3Zn) 3.75 0.66 0.16", "In 0 (4 O) 3.79 0.18 -0.01", "Ga 44 (5 O) 3.92 0.17 0.30", "O 96 (InZn2) 3.96 0.12 0.05", "Zn 60 (4 O, was 5 O) 4.00 0.41 0.43"]}, "initial-state_shifts_in_r²SCAN_of_the_cell's_98_O": {"mean_change_from_the_perfect_film_of_the_14_within_4_Å_eV": 0.3, "greatest_eV": {"here": 0.97, "at_the_same_sites_in_the_perfect_film": 0.99}, "number_over_+0.8_eV": {"here": 1, "at_the_same_sites_in_the_perfect_film": 1}}, "rough_addition_to_the_shifts_beside_the_defect_if_it_were_alone,_with_no_background_or_free_carriers,_as_a_point_charge_in_the_film's_calculated_static_permittivity_eV": 0.37, "mean_seconds_for_one_hole_on_16_vCPUs,_with_the_last_two_starting_from_r²SCAN's_orbitals": {"the start in PBEsol": 210, "r²SCAN": 331, "LAK": 396, "HSE06": 2172}, "run_times": ["r²SCAN ground state, with core levels and field gradients, in VASP, 2 runs (170 to 171 atoms): 578 to 908 s each on 16 vCPUs (AMD EPYC).", "single points with a core hole in r²SCAN, then LAK, then HSE06, in VASP, 2 runs (170 atoms): 2,840 to 3,380 s each on 16 vCPUs (AMD EPYC, Intel Xeon).", "LAK ground state, with core levels and field gradients, in VASP (170 atoms): 659 s on 16 vCPUs (Intel Xeon).", "HSE06 ground state, with core levels and field gradients, in VASP (170 atoms): 3,351 s on 16 vCPUs (AMD EPYC)."]}